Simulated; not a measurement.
{"material": "amorphous SiO₂/largely crystalline HfO₂ with an oxide layer of 75% Ca and 25% Ra", "family": "dipole layers between amorphous silica and largely crystalline hafnia", "design": {"dopant": "Ca", "codopant": "Ra", "share": 25}, "added_cations_1e14_per_cm2": {"Ca": 5.44, "Ra": 1.81}, "method": "Learned potentials made this structure. NEP89 quenched the two films, and PET-MAD relaxed them, and then, with every mass set to 25 u, melted the middle of the stack at 5000 K, held it at 3200 K for 4.5 ps, cooled it to 1400 K in 9 ps and then to 100 K, and relaxed it. r²SCAN at 500 eV (PAW, Γ point, dipole correction) then relaxed it for up to 12 steps, towards 0.12 eV/Å. Atoms tagged 0 stayed where the potentials put them, and those tagged 2 moved as one body. The undoped stacks' and crystalline oxides' values were calculated beforehand in the DFT code, with the same PAW files. A threshold shift is the vacuum step of a blank, which is the same stack with a layer of HfO₂, less this stack's.", "check_against_measurements": "This method missed its check: for six elements, differences between mean shifts were 0.32 V off, where 0.25 was allowed and predicting no change gives 0.44. That supports a large change's direction, and not its size. The other quantities are unchecked. No measured shift was compared for Ca. No measured shift was compared for Ra.", "limits": "There is no silicon channel, gate metal or fixed charge, and the layer was put at the interface by hand. The potentials have no explicit long-range electrostatics. PET-MAD's energies favour large dipoles more than r²SCAN's do, so it probably exaggerates differences between layers. The slab's free faces can set its gap. The melt's height is fixed by an assumed volume for each oxide, which the added thickness mostly repeats.", "note": "This is one small glass. Its step scatters from glass to glass by 0.6 to 1.2 V, depending on the layer, so only the mean of many is a prediction. A state's shares are as the DFT code divides it among the atoms, and another division would give other shares.", "zero_of_the_shifts": "The blank only adds HfO₂ to HfO₂, which should shift nothing, yet its vacuum step lies 0.26 ± 0.05 V from that of the stack with no layer, for an unknown cause. So the zero of these shifts is unsure by about that much, and those from the blank were mostly more negative than the measured ones.", "threshold_shift_of_all_cells_V": {"mean": -1.107, "standard_error": 0.083, "cells": 127, "mean_from_the_stack_with_no_layer": -0.846}, "r2SCAN": {"vacuum_step_hafnia_less_silica_eV": -0.222, "slab_gap_eV": 3.614, "highest_filled_state_shares": {"O": 0.95, "Si": 0.0, "Hf": 0.05, "Ca": 0.0, "Ra": 0.0}, "lowest_empty_state_shares": {"O": 0.39, "Si": 0.0, "Hf": 0.46, "Ca": 0.0, "Ra": 0.14}, "threshold_shift_V": -1.371, "largest_force_left_eV_per_angstrom": 0.103, "dopants": {"Ca": {"effective_coordination_number": 4.69, "oxygen_bond_angstrom": 2.32, "share_of_its_oxygens_on_Si": 0.48, "share_of_its_oxygens_on_Hf": 0.65}, "Ra": {"effective_coordination_number": 6.07, "oxygen_bond_angstrom": 2.804, "share_of_its_oxygens_on_Si": 0.31, "share_of_its_oxygens_on_Hf": 0.77}}, "Si_O_Si_bridges": 44, "oxygens_on_one_Si": 8, "O_O_bonds": 0}, "structure_from_the_learned_potentials": {"cell_angstrom": [10.5, 10.5, 29.0], "elements": "O O O Si O Si O Si O O O Si Si O Si O Si O O Si O O O Si Si O O O Si Si O Si O Si O Si O Si O Si O O Si O Si O O O O Si O O O O O O O O O O Si O Si O Si O O O O O Si O O O O O Hf O Hf Hf Hf Hf O O O O Hf O O Hf O O Hf O O Hf O O Hf O O O Hf O O O O Hf O Hf Hf O O O Hf O Hf O Hf O Hf O O Hf O O O O O O O O O O Hf Hf O Hf O Hf O O Hf O Ca O Ca Ca Ra O Ca Ca Ra O O O Ca O O O", "tags": "0001011001011100000101101101110001101010100110110100101011000011010100011111211122112121222222122211211121212212221112121112222121121121221221121111111111111111", "positions_angstrom": [[5.747, 2.725, 7.68], [1.735, 3.892, 5.712], [0.318, 4.396, 7.858], [6.414, 2.947, 9.17], [6.294, 5.914, 7.54], [5.148, 4.222, 11.882], [1.801, 3.771, 9.952], [0.259, 4.372, 6.231], [9.318, 0.576, 5.45], [7.533, 6.502, 14.265], [5.131, 6.697, 5.445], [0.351, 8.281, 11.906], [0.781, 4.869, 9.324], [2.583, 2.024, 11.86], [8.843, 1.992, 6.11], [10.344, 5.91, 5.828], [7.461, 5.685, 8.642], [9.013, 8.357, 6.09], [1.593, 8.544, 7.814], [6.854, 8.191, 10.53], [6.5, 4.325, 5.49], [5.468, 8.846, 9.966], [8.51, 10.25, 14.567], [5.953, 2.95, 6.091], [1.557, 7.882, 9.288], [6.754, 8.035, 12.141], [3.918, 0.04, 8.677], [0.12, 0.868, 13.217], [10.242, 5.112, 12.076], [4.17, 8.905, 9.039], [9.634, 3.344, 5.62], [9.035, 6.769, 6.292], [1.346, 0.962, 8.482], [2.267, 3.558, 11.504], [5.447, 2.987, 12.842], [6.416, 5.857, 5.911], [0.362, 8.339, 10.272], [2.049, 9.017, 6.332], [6.95, 1.518, 9.845], [10.226, 0.905, 8.513], [7.182, 6.726, 9.881], [4.352, 7.884, 7.783], [3.193, 3.701, 6.44], [1.549, 6.284, 9.146], [6.301, 6.879, 13.32], [0.735, 9.336, 5.474], [2.943, 8.401, 9.951], [5.168, 7.662, 14.162], [9.304, 1.963, 7.679], [8.119, 0.5, 10.506], [8.743, 6.346, 7.865], [9.842, 10.011, 7.786], [1.099, 4.204, 12.445], [4.4, 3.028, 5.527], [0.145, 6.707, 12.386], [3.531, 5.275, 6.921], [5.408, 3.557, 10.311], [3.552, 4.518, 11.792], [7.236, 1.981, 5.775], [2.794, 10.474, 6.439], [9.833, 9.723, 6.186], [7.792, 6.409, 5.337], [9.261, 0.034, 13.156], [9.598, 0.931, 10.004], [3.943, 6.858, 6.547], [9.53, 9.034, 12.5], [7.516, 4.09, 8.96], [1.602, 8.983, 12.585], [2.828, 7.73, 5.734], [3.059, 2.506, 7.562], [2.815, 0.906, 7.792], [7.854, 9.436, 10.153], [2.184, 1.775, 14.891], [3.597, 7.001, 17.957], [5.646, 0.399, 19.357], [3.593, 2.022, 17.224], [0.477, 5.593, 23.233], [8.904, 2.412, 15.517], [8.783, 0.755, 16.461], [0.346, 1.52, 19.451], [2.228, 8.258, 22.128], [7.476, 5.594, 23.233], [0.192, 0.242, 16.529], [10.083, 5.035, 10.428], [7.478, 6.846, 21.649], [5.337, 8.32, 19.974], [9.226, 8.257, 22.131], [6.241, 3.104, 19.87], [7.475, 4.122, 21.845], [5.724, 3.006, 22.135], [0.476, 9.372, 21.845], [9.225, 4.446, 23.66], [7.478, 0.341, 23.239], [7.474, 1.595, 21.657], [1.648, 5.164, 18.205], [0.477, 0.34, 23.239], [5.731, 9.694, 23.66], [2.227, 4.444, 23.663], [2.287, 0.275, 13.353], [2.047, 2.788, 20.072], [7.479, 9.375, 21.842], [3.989, 9.791, 17.508], [6.292, 4.132, 18.002], [9.216, 2.728, 20.031], [5.722, 1.638, 23.612], [6.289, 6.064, 18.728], [2.225, 6.886, 23.601], [3.821, 9.89, 19.535], [5.726, 6.889, 23.603], [3.975, 5.594, 23.231], [10.141, 4.657, 17.56], [3.973, 4.12, 21.843], [9.224, 9.692, 23.663], [9.228, 1.636, 23.612], [2.704, 3.443, 18.396], [1.484, 8.031, 16.715], [5.607, 0.571, 17.157], [2.224, 1.634, 23.614], [1.545, 7.197, 18.399], [5.724, 4.448, 23.657], [2.164, 0.491, 16.578], [8.168, 4.589, 17.464], [4.163, 0.028, 12.81], [2.224, 3.003, 22.138], [0.476, 6.845, 21.648], [3.977, 6.846, 21.648], [2.229, 9.692, 23.658], [10.432, 4.951, 15.713], [9.229, 6.887, 23.605], [5.675, 4.079, 16.151], [2.612, 9.78, 15.075], [0.476, 1.594, 21.656], [10.047, 6.651, 18.219], [4.283, 4.493, 18.885], [9.224, 3.006, 22.137], [4.545, 6.449, 19.52], [3.974, 1.595, 21.656], [5.729, 8.258, 22.129], [5.445, 0.89, 15.279], [3.979, 0.341, 23.238], [3.981, 9.374, 21.845], [9.137, 0.493, 18.763], [7.459, 1.577, 19.587], [0.476, 4.12, 21.846], [0.208, 2.988, 14.354], [9.163, 4.473, 13.019], [4.363, 2.751, 14.908], [4.69, 1.33, 11.268], [9.928, 7.522, 15.121], [8.064, 0.65, 12.13], [7.701, 4.277, 14.92], [6.052, 9.838, 13.854], [7.83, 8.046, 18.741], [0.638, 2.761, 17.866], [2.004, 0.33, 18.922], [7.068, 1.989, 17.608], [3.663, 7.97, 15.893], [2.448, 8.291, 19.961], [7.185, 9.864, 16.905], [5.855, 5.59, 12.352]]}, "structure_after_r2SCAN": {"cell_angstrom": [10.5, 10.5, 29.0], "elements": "O O O Si O Si O Si O O O Si Si O Si O Si O O Si O O O Si Si O O O Si Si O Si O Si O Si O Si O Si O O Si O Si O O O O Si O O O O O O O O O O Si O Si O Si O O O O O Si O O O O O Hf O Hf Hf Hf Hf O O O O Hf O O Hf O O Hf O O Hf O O Hf O O O Hf O O O O Hf O Hf Hf O O O Hf O Hf O Hf O Hf O O Hf O O O O O O O O O O Hf Hf O Hf O Hf O O Hf O Ca O Ca Ca Ra O Ca Ca Ra O O O Ca O O O", "tags": "0001011001011100000101101101110001101010100110110100101011000011010100011111211122112121222222122211211121212212221112121112222121121121221221121111111111111111", "positions_angstrom": [[5.747, 2.725, 7.68], [1.735, 3.892, 5.712], [0.318, 4.396, 7.858], [6.408, 2.949, 9.158], [6.294, 5.914, 7.54], [5.075, 4.142, 11.812], [1.792, 3.721, 9.916], [0.259, 4.372, 6.231], [9.318, 0.576, 5.45], [7.447, 6.354, 14.15], [5.131, 6.697, 5.445], [0.207, 8.1, 11.818], [0.801, 4.846, 9.312], [2.506, 1.94, 11.789], [8.843, 1.992, 6.11], [10.344, 5.91, 5.828], [7.461, 5.685, 8.642], [9.013, 8.357, 6.09], [1.593, 8.544, 7.814], [6.84, 8.183, 10.486], [6.5, 4.325, 5.49], [5.446, 8.835, 9.952], [8.347, 10.005, 14.373], [5.953, 2.95, 6.091], [1.553, 7.829, 9.267], [6.712, 7.98, 12.082], [3.918, 0.04, 8.677], [-0.002, 0.664, 13.038], [10.116, 4.967, 12.0], [4.148, 8.9, 9.043], [9.634, 3.344, 5.62], [9.035, 6.769, 6.292], [1.346, 0.962, 8.482], [2.195, 3.479, 11.48], [5.379, 2.884, 12.732], [6.416, 5.857, 5.911], [0.284, 8.185, 10.184], [2.049, 9.017, 6.332], [6.937, 1.503, 9.765], [10.226, 0.905, 8.513], [7.173, 6.721, 9.857], [4.352, 7.884, 7.783], [3.193, 3.701, 6.44], [1.622, 6.232, 9.114], [6.244, 6.768, 13.201], [0.735, 9.336, 5.474], [2.912, 8.398, 9.941], [5.079, 7.518, 14.012], [9.304, 1.963, 7.679], [8.076, 0.47, 10.421], [8.743, 6.346, 7.865], [9.842, 10.011, 7.786], [0.992, 4.093, 12.392], [4.4, 3.028, 5.527], [-0.025, 6.553, 12.341], [3.531, 5.275, 6.921], [5.338, 3.529, 10.233], [3.474, 4.437, 11.796], [7.236, 1.981, 5.775], [2.794, 10.474, 6.439], [9.833, 9.723, 6.186], [7.792, 6.409, 5.337], [9.127, -0.145, 13.003], [9.578, 0.912, 9.988], [3.943, 6.858, 6.547], [9.374, 8.878, 12.313], [7.516, 4.09, 8.96], [1.46, 8.773, 12.505], [2.828, 7.73, 5.734], [3.059, 2.506, 7.562], [2.815, 0.906, 7.792], [7.822, 9.414, 10.024], [2.014, 1.51, 14.726], [3.364, 6.674, 17.626], [5.493, 0.116, 19.109], [3.404, 1.705, 17.035], [0.285, 5.262, 22.942], [8.669, 2.162, 15.237], [8.543, 0.538, 16.227], [0.15, 1.249, 19.158], [2.036, 7.926, 21.837], [7.284, 5.262, 22.942], [-0.031, 0.02, 16.228], [10.057, 4.986, 10.342], [7.286, 6.514, 21.358], [5.109, 8.037, 19.683], [9.034, 7.925, 21.84], [6.025, 2.801, 19.616], [7.283, 3.79, 21.554], [5.531, 2.675, 21.844], [0.284, 9.041, 21.554], [9.033, 4.114, 23.369], [7.286, 0.01, 22.948], [7.282, 1.264, 21.366], [1.444, 4.939, 17.919], [0.284, 0.009, 22.948], [5.539, 9.363, 23.369], [2.034, 4.112, 23.372], [2.192, 0.082, 13.187], [1.841, 2.504, 19.777], [7.287, 9.043, 21.551], [3.857, 9.506, 17.301], [6.096, 3.897, 17.793], [9.02, 2.432, 19.75], [5.529, 1.306, 23.32], [6.043, 5.807, 18.493], [2.033, 6.554, 23.31], [3.692, 9.629, 19.313], [5.534, 6.557, 23.312], [3.783, 5.262, 22.94], [9.944, 4.464, 17.313], [3.781, 3.789, 21.552], [9.032, 9.361, 23.372], [9.036, 1.304, 23.32], [2.475, 3.188, 18.106], [1.393, 8.165, 16.611], [5.358, 0.4, 16.906], [2.032, 1.302, 23.323], [1.366, 7.01, 18.121], [5.532, 4.116, 23.366], [1.946, 0.09, 16.398], [7.974, 4.355, 17.264], [4.048, -0.142, 12.546], [2.032, 2.672, 21.847], [0.284, 6.514, 21.357], [3.784, 6.515, 21.356], [2.037, 9.36, 23.367], [10.184, 4.717, 15.461], [9.037, 6.555, 23.314], [5.457, 3.89, 15.953], [2.626, 9.564, 14.833], [0.284, 1.262, 21.365], [9.888, 6.502, 17.832], [4.051, 4.204, 18.654], [9.032, 2.674, 21.846], [4.287, 6.162, 19.23], [3.781, 1.263, 21.365], [5.537, 7.926, 21.838], [5.261, 0.787, 15.039], [3.786, 0.009, 22.947], [3.789, 9.042, 21.553], [8.928, 0.193, 18.487], [7.275, 1.288, 19.312], [0.284, 3.789, 21.555], [0.047, 2.724, 14.212], [8.981, 4.241, 12.79], [4.142, 2.593, 14.709], [4.62, 1.266, 11.152], [9.758, 7.448, 15.017], [7.952, 0.565, 12.032], [7.59, 4.116, 14.758], [5.891, 9.695, 13.726], [7.553, 7.849, 18.447], [0.416, 2.521, 17.589], [1.787, 0.022, 18.661], [6.888, 1.752, 17.354], [3.556, 7.738, 15.677], [2.274, 7.976, 19.689], [6.909, 9.663, 16.583], [5.799, 5.518, 12.2]]}, "run_times": ["melt and quench of 2 cells with the learned potential PET-MAD, 64 runs (160 atoms): 3,443 to 6,582 s each on 4 vCPUs (AMD EPYC, Intel Xeon).", "r²SCAN relaxation, 127 runs (160 atoms): 231 to 2,718 s each on 16 vCPUs (AMD EPYC, Intel Xeon).", "HSE06 single point, 4 runs (160 atoms): 812 to 946 s each on 16 vCPUs (Intel Xeon)."]}